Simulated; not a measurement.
{"formula": "AlV4Te8", "space_group": "F-43m", "property": "band gap", "method": {"name": "HSE06, without phonons or spin–orbit coupling", "program": "dft", "known_error": "In our tests on 44 magnetic insulators of 3d metals, HSE06 missed the measured gap, mostly an edge of absorption, by 0.7 eV on average, and was usually too wide."}, "notes": ["The least direct gap is taken within one spin.", "Spin–orbit coupling, which is left out, may narrow or close this gap.", "In our tests on 257 tellurides, it took 0.2 eV off the gap in the median, and up to 0.6.", "HSE06 can open a false gap in a magnetic chalcogenide, pnictide or intermetallic compound of V, Cr, Fe, Co or Ni that is really a metal, or make a real gap far too wide: in one of our tests three times the measured one.", "HSE06 with spin–orbit coupling isn't set up here for magnets.", "The remaining notes are on the crystal's structure and ground state.", "r²SCAN+rVV10 can choose the wrong magnetic order, or give one to a crystal that really has none."], "caution": "The crystal's structure or ground state is in some doubt; see the notes after the results.", "values": {"band_gap_eV": 0.3, "gap_type": "between opposite spins", "valence_top_at": "Γ", "conduction_bottom_at": "L", "least_direct_gap_eV": 0.54, "least_direct_gap_at": "Γ", "band_gap_with_spin_orbit_eV": null}, "structure": {"cell": {"a": 11.102}, "sites": [["Al", "4a", 0, 0, 0], ["V", "16e", 0.3915, 0.3915, 0.3915], ["Te", "16e", 0.1362, 0.1362, 0.1362], ["Te", "16e", 0.6299, 0.6299, 0.6299]], "relaxed_in": "r²SCAN+rVV10", "starting_structure": "a calculated one, made by putting other elements into a structure from the Materials Project or the Crystallography Open Database and relaxing it with the learned potential PET-OMat"}, "ground_state": {"method": "r²SCAN+rVV10", "program": "dft", "energy_above_hull_meV_per_atom": 19, "band_gap_eV": 0.14, "band_gap_with_spin_orbit_eV": 0.0, "magnetic_order": "ferromagnetic"}, "notes_on_the_results": {"notes": ["The valence top is in the minority spin, and the conduction bottom in the other.", "The remaining notes are on the crystal's structure and ground state.", "A distortion to a lower symmetry strains the crystal by up to 0.8% and shifts atoms by up to 0.05 Å, which is averaged out in the structure that is given.", "Calculated moments can open a gap as narrow as this crystal's in one that is really a metal, as r²SCAN's do in TaSe₂, though a real gap may also be wider."]}, "run_times": {"this_property": ["HSE06 single point with band energies, 3 runs (13 atoms, 3×3×3 k-mesh, spin-polarised): from 83 s (bands at 3 k-points) to 2.1 min (bands at 4 k-points) on 16 vCPUs (AMD EPYC), summing to 5.0 min.", "PBEsol+U single point, 7 runs (13 atoms, 2×2×2 k-mesh, spin-polarised): 8 to 20 s each on 4 vCPUs (AMD EPYC), summing to 91 s.", "PBEsol+U search for the lowest filling of the orbitals (13 atoms, 2×2×2 k-mesh, spin-polarised, light settings): 4.6 min on 4 vCPUs (AMD EPYC).", "Together these used 1.7 vCPU-hours."]}}